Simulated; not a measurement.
{"formula": "Fe8As", "space_group": "I4/mmm", "property": "Bader charges", "method": {"name": "r²SCAN, with Bader's analysis of the density", "program": "our DFT code", "known_error": "In our tests on over 100 crystals, our DFT code's and VASP's mean charges of an element differed by 0.01 e in the median, and by about 0.3 e at most, in perchlorates, where our DFT code's match a calculation with all the electrons."}, "notes": ["A Bader charge is not an oxidation state: in a salt it's usually smaller, and in an alloy it also counts how the atoms share the space.", "Our own script averages the atoms' charges, and gives any maximum of the density on a bond between two like atoms of a non-metal or metalloid to those atoms.", "Electrons between the atoms, as in an electride, count as an atom's unless the density has a maximum there.", "The remaining notes are on the crystal's structure and ground state.", "r²SCAN puts the magnetic metals Cr, Fe and Co too low in energy beside many of their compounds, so one that has been made can seem unstable, most of all where that element is among its competing phases.", "r²SCAN can give a metal moments that are too large, or that the real one lacks, and can choose the wrong order."], "values": {"mean_charges_e": {"Fe": 0.09, "As": -0.73}, "mean_basin_volumes_Å3": {"Fe": 11.7, "As": 16.0}}, "structure": {"cell": {"a": 7.41, "c": 3.99}, "sites": [["Fe", "8h", 0.3345, 0.3345, 0], ["Fe", "8i", 0.332, 0, 0], ["As", "2a", 0, 0, 0]], "relaxed_in": "r²SCAN", "starting_structure": "a calculated one from the Alexandria database"}, "ground_state": {"method": "r²SCAN", "program": "our DFT code", "energy_above_hull_meV_per_atom": 84, "magnetic_order": "ferromagnetic"}, "run_times": {"this_property": ["Our DFT code, r²SCAN single point with Bader charges (9 atoms, 1,029 k-points, spin-polarised): 36 s on 16 vCPUs (AMD EPYC)."]}}